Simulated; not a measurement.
{"formula": "LuMoO4Cl", "space_group": "P-1", "property": "Seebeck coefficient against doping and temperature", "of": {"carriers": "holes"}, "method": {"name": "Boltzmann equation at a constant relaxation time, on HSE06's bands with spin–orbit coupling, as our own script fitted them to its levels and r²SCAN's", "program": "The DFT code and BoltzTraP2 26.3.1", "known_error": "In our only tests with gaps over 1 eV in r²SCAN, on three oxides and TiCoSb, whose gaps reach 2.2 eV, it fell short of all 14 measured coefficients, typically by a third."}, "notes": ["BoltzTraP2 interpolated the bands from 365 k-points that symmetry leaves distinct, and misses further points near the edges by about 2 meV.", "Each mass is that of one parabolic band with as many holes and the same conductivity or Seebeck coefficient.", "While one sign of carrier conducts, the coefficient depends on how the relaxation time changes with energy, and not on its length. The second set of values has scattering in proportion to the density of states, which in doped crystals missed measurements by more, nearly always falling short, and sometimes had the wrong sign.", "The highest power factor is sought among the dopings of 10¹⁷ to 10²¹ per cm³ that give the coefficient the carriers' own sign, and leave the Fermi level within 0.5 eV of the gap.", "Doping only moves the Fermi level in the static crystal's bands, which is crude at 10²¹ per cm³. Phonon drag and polarons are left out, and whether the crystal can be so doped or so heated isn't calculated.", "The remaining notes are on the crystal's structure and ground state.", "In a wide-gap oxide of Ti, V, Nb, Ta, Mo or W, the gap in r²SCAN is typically 0 to 15% below the measured edge of absorption, by our tests."], "caution": "Some of these results are doubtful; see the notes after them.", "values": {"net_doping_per_cm3": [1e+18, 1e+19, 1e+20, 1e+21], "seebeck_coefficient_microvolt_per_K": {"300 K": [716, 517, 319, 114], "600 K": [750, 552, 352, 145], "900 K": [768, 570, 370, 166]}, "seebeck_coefficient_with_scattering_by_density_of_states_microvolt_per_K": {"300 K": [719, 521, 329, 146], "600 K": [766, 568, 369, 159], "900 K": [772, 573, 374, 163]}, "seebeck_coefficient_by_axis_microvolt_per_K": {"best conducting": {"300 K": [718, 519, 321, 115], "600 K": [749, 551, 352, 143], "900 K": [764, 565, 366, 160]}, "second": {"300 K": [635, 436, 238, 50], "600 K": [780, 582, 389, 259], "900 K": [916, 718, 523, 341]}, "third": {"300 K": [655, 458, 261, 79], "600 K": [787, 589, 394, 233], "900 K": [892, 694, 498, 316]}}, "conductivity_over_relaxation_time_1e18_per_ohm_m_s": {"300 K": [0.016, 0.16, 1.6, 15], "600 K": [0.015, 0.15, 1.5, 14], "900 K": [0.013, 0.13, 1.3, 12]}, "conductivity_over_relaxation_time_by_axis_1e18_per_ohm_m_s": {"best conducting": {"300 K": [0.046, 0.46, 4.6, 45], "600 K": [0.043, 0.43, 4.3, 42], "900 K": [0.038, 0.38, 3.8, 36]}, "second": {"300 K": [0.00083, 0.0083, 0.076, 0.39], "600 K": [0.00054, 0.0054, 0.053, 0.48], "900 K": [0.00077, 0.0077, 0.077, 0.89]}, "third": {"300 K": [0.00037, 0.0036, 0.034, 0.22], "600 K": [0.00028, 0.0028, 0.028, 0.26], "900 K": [0.00038, 0.0038, 0.038, 0.42]}}, "fermi_level_below_the_valence_band_top_eV": {"300 K": [-0.15, -0.09, -0.03, 0.05], "600 K": [-0.35, -0.23, -0.11, 0.04], "900 K": [-0.56, -0.38, -0.2, 0.0]}, "conductivity_mass_in_electron_masses": {"300 K": [1.8, 1.8, 1.8, 1.8], "600 K": [1.9, 1.9, 1.9, 2.0], "900 K": [2.1, 2.1, 2.1, 2.3]}, "seebeck_mass_in_electron_masses": {"300 K": [5.6, 5.6, 5.5, 4.2], "600 K": [3.6, 3.6, 3.6, 2.9], "900 K": [2.8, 2.8, 2.8, 2.4]}, "highest_power_factor_over_relaxation_time_1e10_W_per_m_K2_s": {"300 K": 25, "600 K": 32, "900 K": 35}, "doping_at_that_power_factor_per_cm3": {"300 K": 5e+20, "600 K": 6e+20, "900 K": 7e+20}, "seebeck_coefficient_at_that_power_factor_microvolt_per_K": {"300 K": 178, "600 K": 188, "900 K": 194}, "gap_of_these_bands_eV": 4.1}, "structure": {"cell": {"a": 5.879, "b": 6.468, "c": 6.848, "alpha": 73.78, "beta": 77.56, "gamma": 70.9}, "sites": [["Lu", "2i", 0.2414, 0.2, 0.3693], ["Mo", "2i", 0.3799, 0.3554, 0.7667], ["O", "2i", 0.0941, 0.5207, 0.6954], ["O", "2i", 0.3537, 0.2483, 0.0318], ["O", "2i", 0.4206, 0.4774, 0.3011], ["O", "2i", 0.4789, 0.1325, 0.6281], ["Cl", "2i", 0.007, 0.0282, 0.7297]], "relaxed_in": "r²SCAN", "starting_structure": "a calculated one from the Materials Project"}, "ground_state": {"method": "r²SCAN", "program": "dft", "energy_above_hull_meV_per_atom": 0, "magnetic_order": "none"}, "notes_on_the_results": {"notes": ["The bands are r²SCAN's, corrected by a fit to HSE06's own levels at 40 k-points. Near the edges the fit misses a point that is left out of it by about 2 meV, on average.", "The bands have a gap of 4.10 eV, against a gap of 3.22 eV in r²SCAN with spin–orbit coupling.", "Within 0.3 eV of their top, the valence bands have maxima at the zone-boundary point k = (0, 0.5, 0) (one valley), at Γ (one valley, 0.25 eV lower) and at the zone-boundary point k = (0, 0.5, 0.5) (one valley, 0.25 eV lower). Here k is in the reciprocal axes of the conventional cell. Valleys with a barrier of under 15 meV between them count as one.", "The values without an axis are for grains of all orientations side by side. In so low a symmetry the axes are the conductivity's principal ones, which are found anew at each doping and temperature. It can conduct under 5% as well along the second and along the third as it does at best, so the coefficient there is of little use."]}, "run_times": {"this_property": ["r²SCAN+SOC single point with band energies, 6 runs (14 atoms, 48 k-points): from 26 s (bands at 10 k-points) to 76 s (bands at 101 k-points) on 16 vCPUs (Intel Xeon), summing to 5.4 min.", "Gaussian-process model of a hybrid's correction to the bands, 3 runs: 1 to 2 s each on 4 vCPUs (AMD EPYC), summing to 4 s.", "HSE06+SOC single point with band energies, 2 runs (14 atoms, 18 k-points, light settings): 3.4 min (bands at 12 k-points) and 4.7 min (bands at 18 k-points) on 16 vCPUs (Intel Xeon).", "BoltzTraP2, band interpolation and Boltzmann transport (14 atoms, 10 bands, 365 irreducible k-points): 3 s on 4 vCPUs (AMD EPYC).", "BoltzTraP2, band interpolation and search for valleys (14 atoms, 10 bands, 365 irreducible k-points): 1 s on 4 vCPUs (AMD EPYC).", "Together these used 3.6 vCPU-hours."]}}